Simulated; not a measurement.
{"formula": "Ag3HfF7", "space_group": "Cm", "property": "surface energy and band edges", "of": {"face": "(1 1 -1)", "terminations": ["half a plane of Ag, with F at 0.93 Å beneath it as cut", "half a plane of Ag, with F at 0.45 Å beneath it as cut"]}, "method": {"name": "r²SCAN on a slab", "program": "dft"}, "notes": ["The cut leaves half of one plane on each side, and a face that ends in a whole plane can have very different values.", "The slab's two sides differ, so its energy and stress are their means, and any pair of numbers is in the order of the terminations.", "The slab is bare and stoichiometric. A learned potential (PET-OMat) chose its cut.", "The values leave out spin–orbit coupling.", "The remaining notes are on the crystal's structure and ground state.", "r²SCAN puts Cu's and Ag's filled d levels too high, so such a compound's gap is typically 1 to 2 eV too narrow, and can close."], "caution": "Some of these results are doubtful; see the notes after them.", "structure": {"cell": {"a": 7.723, "b": 7.587, "c": 6.26, "beta": 119.99}, "sites": [["Ag", "2a", 0, 0, 0], ["Ag", "4b", 0.0086, 0.2142, 0.6043], ["Hf", "2a", 0.5547, 0, 0.1056], ["F", "2a", 0.3402, 0, 0.2049], ["F", "2a", 0.6288, 0, 0.8291], ["F", "2a", 0.8664, 0, 0.2779], ["F", "4b", 0.1432, 0.2883, 0.3343], ["F", "4b", 0.364, 0.1878, 0.8619]], "relaxed_in": "r²SCAN", "starting_structure": "a calculated one from the Alexandria database", "slab": {"atoms": 110, "thickness_A": 23.3, "surface_cell": {"a": 6.66, "b": 10.74, "gamma": 107.3}}}, "values": {"mean_surface_energy_J_per_m2": null, "ionisation_energy_eV": null, "electron_affinity_eV": null}, "ground_state": {"method": "r²SCAN", "program": "dft", "energy_above_hull_meV_per_atom": 14, "magnetic_order": "none"}, "notes_on_the_results": {"notes": ["As cut, the slab has an electric field inside, from a polar cut or from charge that passes between its sides, and it wasn't relaxed. Another termination of this face needn't have one. Such a field tilts a slab's levels, and makes its energy depend on its thickness. So its figures are unreliable, and none is given as a value.", "The cut breaks 16.1 Ag–F (2.28 to 2.56 Å) bonds per nm², besides 2.9 Ag–F (2.84 Å) contacts, for the two new faces together."], "on_the_method": {"known_error": "None applies, since it gives no value."}}, "run_times": {"this_property": ["The learned potential PET-OMat, first guess at the structure, which DFT may not use (11 atoms): 9 s on 4 vCPUs (AMD EPYC).", "The learned potential PET-OMat, screening and relaxations of candidate slabs, 6 runs (at most 128 atoms): from 56 s (1 face) to 8.3 min (14 faces) on 16 vCPUs, summing to 19 min.", "r²SCAN single point, 25 runs: from 17 s (22 atoms, 60 k-points) to 26 min (110 atoms, 54 k-points, cell with vacuum) on 16 vCPUs, summing to 2.1 h.", "r²SCAN single point, 8 runs: from 14 s (11 atoms, 80 k-points) to 58 s (33 atoms, 12 k-points, cell with vacuum) on 4 vCPUs (Intel Xeon), summing to 3.4 min.", "r²SCAN relaxation in a fixed cell, 2 runs (9 k-points, cell with vacuum, 7 steps): 33 s (33 atoms) and 47 s (55 atoms) on 16 vCPUs (Intel Xeon).", "r²SCAN single point with band energies (55 atoms, 12 k-points, bands at 20 k-points, cell with vacuum): 2.2 min on 16 vCPUs (Intel Xeon).", "r²SCAN single point with band energies, 2 runs (11 atoms, bands at 1 k-point): 10 s (45 k-points) and 11 s (60 k-points) on 4 vCPUs (Intel Xeon).", "HSE06 single point with band energies (11 atoms, 60 k-points, bands at 3 k-points): 27 s on 16 vCPUs (Intel Xeon).", "HSE06 single point (33 atoms, 4 k-points, cell with vacuum): 26 s on 16 vCPUs (Intel Xeon).", "Together these used 39 vCPU-hours.", "These runs were for 11 cuts of its faces together."]}}